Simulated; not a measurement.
{"formula": "BaNd2PtO5", "space_group": "P4/mbm", "property": "infrared spectrum", "method": {"name": "r²SCAN, from the harmonic vibrations at Γ and the Born charges", "program": "our DFT code", "known_error": "In our tests of r²SCAN on 200 measured infrared and Raman lines of 41 crystals, half of the frequencies were within 1.6% and nine in ten within 7%, soft ones worst, but no intensity was compared with a measurement; none of those tests used our PAW files with 4f in the core."}, "notes": ["By symmetry, the optical modes are 3A1g + 2B1g + 3B2g + 4Eg, seen in Raman spectra alone; 5A2u + 10Eu, seen in infrared spectra alone; and 3A1u + 2A2g + 4B1u + B2u, seen in neither.", "Only a few kinds of bond are examined in naming a mode's motion, so it may also stretch others.", "The lines are at their harmonic, transverse frequencies. Stability away from Γ wasn't calculated. Intensities are areas, averaged over directions and for a mole of the formula as it's written. A relative one has the largest as 100, and is null where symmetry forbids the line. Brackets give the direction of the field that is absorbed. Only the main shares of the kinetic energy are given.", "The values leave out spin–orbit coupling.", "The remaining notes are on the crystal's structure and ground state.", "Nd is calculated as trivalent, with its 4f electrons held in the core, so their moment and levels are left out. Its PAW file is pslibrary's, regenerated with an added f projector that was set by agreement with VASP.", "The gap in r²SCAN is usually too narrow, but the 4f levels that are left out, above all Pr's and Tb's, can really lie inside a wide gap, and make the real one narrower still.", "With spin–orbit coupling a gap in r²SCAN is usually too narrow, so it needn't be nearer the real one than the gap without.", "The ground state's values with spin–orbit coupling are our DFT code's without it, plus the changes that VASP finds in r²SCAN, since our DFT code can't add it with our PAW files that hold 4f electrons in the core."], "caution": "Some of these results are doubtful; see the notes after them.", "structure": {"cell": {"a": 6.781, "c": 5.937}, "sites": [["Ba", "2a", 0, 0, 0], ["Nd", "4h", 0.1732, 0.6732, 0.5], ["Pt", "2d", 0, 0.5, 0], ["O", "2b", 0, 0, 0.5], ["O", "8k", 0.3603, 0.8603, 0.2525]], "relaxed_in": "r²SCAN", "starting_structure": "a measured one from the Crystallography Open Database"}, "values": {"infrared_active_lines": 15, "strongest_line_cm-1": 587, "its_intensity_km_per_mol": 1545, "total_intensity_km_per_mol": 7183, "highest_polar_longitudinal_frequency_cm-1": 693, "lines": [{"frequency_cm-1": 78, "symmetry": "A1u", "relative_intensity": null, "raman_active": false, "kinetic_energy": "Ba 99%"}, {"frequency_cm-1": 78, "symmetry": "A2u (∥ c)", "relative_intensity": 14, "raman_active": false, "kinetic_energy": "Ba 74%, Pt 16%"}, {"frequency_cm-1": 82, "symmetry": "Eu (⊥ c)", "relative_intensity": 3, "raman_active": false, "kinetic_energy": "Ba 83%"}, {"frequency_cm-1": 84, "symmetry": "B1g", "relative_intensity": null, "raman_active": true, "kinetic_energy": "Nd 99%"}, {"frequency_cm-1": 87, "symmetry": "Eu (⊥ c)", "relative_intensity": 6, "raman_active": false, "kinetic_energy": "Ba 81%"}, {"frequency_cm-1": 104, "symmetry": "Eu (⊥ c)", "relative_intensity": 13, "raman_active": false, "kinetic_energy": "Pt 66%, Nd 19%", "motion": "shifts PtO₄ groups"}, {"frequency_cm-1": 111, "symmetry": "B1u", "relative_intensity": null, "raman_active": false, "kinetic_energy": "Nd 94%"}, {"frequency_cm-1": 120, "symmetry": "Eg", "relative_intensity": null, "raman_active": true, "kinetic_energy": "Nd 91%"}, {"frequency_cm-1": 134, "symmetry": "A1u", "relative_intensity": null, "raman_active": false, "kinetic_energy": "O 99%"}, {"frequency_cm-1": 136, "symmetry": "B1u", "relative_intensity": null, "raman_active": false, "kinetic_energy": "Pt 81%", "motion": "shifts PtO₄ groups"}, {"frequency_cm-1": 138, "symmetry": "Eu (⊥ c)", "relative_intensity": 22, "raman_active": false, "kinetic_energy": "Pt 52%, Nd 41%", "motion": "shifts PtO₄ groups"}, {"frequency_cm-1": 161, "symmetry": "A1g", "relative_intensity": null, "raman_active": true, "kinetic_energy": "Nd 100%"}, {"frequency_cm-1": 168, "symmetry": "A2g", "relative_intensity": null, "raman_active": false, "kinetic_energy": "Nd 80%, O 20%"}, {"frequency_cm-1": 175, "symmetry": "Eu (⊥ c)", "relative_intensity": 1, "raman_active": false, "kinetic_energy": "Nd 73%"}, {"frequency_cm-1": 177, "symmetry": "Eg", "relative_intensity": null, "raman_active": true, "kinetic_energy": "O 91%", "motion": "turns PtO₄ groups"}, {"frequency_cm-1": 178, "symmetry": "A2u (∥ c)", "relative_intensity": 4, "raman_active": false, "kinetic_energy": "Nd 38%, Pt 36%, O 23%"}, {"frequency_cm-1": 217, "symmetry": "B1g", "relative_intensity": null, "raman_active": true, "kinetic_energy": "O 99%", "motion": "turns PtO₄ groups"}, {"frequency_cm-1": 227, "symmetry": "Eu (⊥ c)", "relative_intensity": 99, "raman_active": false, "kinetic_energy": "O 83%", "motion": "bends PtO₄ groups"}, {"frequency_cm-1": 233, "symmetry": "Eg", "relative_intensity": null, "raman_active": true, "kinetic_energy": "O 100%", "motion": "turns PtO₄ groups"}, {"frequency_cm-1": 237, "symmetry": "B2g", "relative_intensity": null, "raman_active": true, "kinetic_energy": "Nd 98%"}, {"frequency_cm-1": 251, "symmetry": "B2u", "relative_intensity": null, "raman_active": false, "kinetic_energy": "O 100%", "motion": "bends PtO₄ groups"}, {"frequency_cm-1": 255, "symmetry": "A2u (∥ c)", "relative_intensity": 30, "raman_active": false, "kinetic_energy": "O 77%, Nd 18%"}, {"frequency_cm-1": 277, "symmetry": "A2g", "relative_intensity": null, "raman_active": false, "kinetic_energy": "O 80%, Nd 20%", "motion": "turns PtO₄ groups"}, {"frequency_cm-1": 319, "symmetry": "Eu (⊥ c)", "relative_intensity": 26, "raman_active": false, "kinetic_energy": "O 91%", "motion": "bends PtO₄ groups"}, {"frequency_cm-1": 323, "symmetry": "Eu (⊥ c)", "relative_intensity": 35, "raman_active": false, "kinetic_energy": "O 98%", "motion": "stretches Nd–O"}, {"frequency_cm-1": 345, "symmetry": "A1u", "relative_intensity": null, "raman_active": false, "kinetic_energy": "O 99%", "motion": "bends PtO₄ groups"}, {"frequency_cm-1": 346, "symmetry": "B1u", "relative_intensity": null, "raman_active": false, "kinetic_energy": "O 93%", "motion": "bends PtO₄ groups"}, {"frequency_cm-1": 349, "symmetry": "A2u (∥ c)", "relative_intensity": 38, "raman_active": false, "kinetic_energy": "O 87%", "motion": "bends PtO₄ groups"}, {"frequency_cm-1": 357, "symmetry": "A1g", "relative_intensity": null, "raman_active": true, "kinetic_energy": "O 100%", "motion": "bends PtO₄ groups"}, {"frequency_cm-1": 370, "symmetry": "B2g", "relative_intensity": null, "raman_active": true, "kinetic_energy": "O 99%", "motion": "bends PtO₄ groups"}, {"frequency_cm-1": 417, "symmetry": "Eu (⊥ c)", "relative_intensity": 1, "raman_active": false, "kinetic_energy": "O 99%", "motion": "stretches Nd–O"}, {"frequency_cm-1": 576, "symmetry": "B1u", "relative_intensity": null, "raman_active": false, "kinetic_energy": "O 91%", "motion": "stretches Pt–O antisymmetrically"}, {"frequency_cm-1": 587, "symmetry": "A2u (∥ c)", "relative_intensity": 100, "raman_active": false, "kinetic_energy": "O 93%", "motion": "stretches Pt–O antisymmetrically"}, {"frequency_cm-1": 643, "symmetry": "Eu (⊥ c)", "relative_intensity": 72, "raman_active": false, "kinetic_energy": "O 94%", "motion": "stretches Pt–O antisymmetrically"}, {"frequency_cm-1": 655, "symmetry": "Eg", "relative_intensity": null, "raman_active": true, "kinetic_energy": "O 100%", "motion": "stretches Pt–O antisymmetrically"}, {"frequency_cm-1": 706, "symmetry": "A1g", "relative_intensity": null, "raman_active": true, "kinetic_energy": "O 100%", "motion": "stretches Pt–O symmetrically"}, {"frequency_cm-1": 717, "symmetry": "B2g", "relative_intensity": null, "raman_active": true, "kinetic_energy": "O 99%", "motion": "stretches Pt–O symmetrically"}]}, "ground_state": {"method": "r²SCAN", "program": "our DFT code", "energy_above_hull_meV_per_atom": 0, "magnetic_order_without_4f_moments": "none"}, "notes_on_the_results": {"notes": ["The second strongest line, at 227 cm⁻¹, is 99% as strong as the strongest, so a small error could make them change places.", "The Born charges, as means over directions and each element's atoms, are 2.89 for Ba, 4.34 for Nd, 0.80 for Pt and −2.47 for O. A line's dipole needn't follow from the mean Born charges, since their principal values run from −1.35 to 2.37 for Pt and from −3.61 to −1.72 for O.", "The remaining notes are on the crystal's structure and ground state.", "The crystal's relaxation began in space group P-4b2 with 18 atoms in the primitive cell, and ended within 0.03 Å of the higher symmetry of space group P4/mbm.", "The ground state's band edges weren't searched for again with spin–orbit coupling, so its gap with that may be too wide."]}, "run_times": {"this_property": ["Our DFT code, r²SCAN DFPT Γ-point phonons, permittivity and Born charges with their ground state (18 atoms, 36 k-points, 128-point k-mesh for the field's response in a reduced basis): 12 min on 16 vCPUs (Intel Xeon)."]}}